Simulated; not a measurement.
{"formula": "AgIn0.233Rh0.767O2", "space_group": "R-3m", "property": "random alloy", "of": {"alloy": "AgIn1-xRhxO2", "x": 0.767}, "method": {"name": "r²SCAN on a special quasirandom cell of 120 atoms, at 0 K and without the entropy of mixing; the gap is HSE06's without spin–orbit coupling, self-consistent on one k-point, plus what a dense mesh adds in the end members, and with degenerate band edges averaged", "program": "The DFT code, and icet 4.0 for the arrangement", "known_error": "In our tests on 13 compounds of Ru, Rh or Os without moments, to which it gave under 2.3 eV, HSE06's gap was always wider than the measured one, by 0.35 eV on average; in 15 alloys, mostly of tetrahedral semiconductors, its bowing was 0.2 eV off on average."}, "notes": ["A point with no name holds a band edge of an end member, and in the alloy may lie on a valley's slope.", "The distances are means over each shared site's 6 nearest atoms.", "The formation energy is relative to fcc Ag, fcc Rh, tetragonal In and O₂ molecules.", "Coordinates of k are in the reciprocal axes of the conventional cell."], "structure": {"cell": {"a": 3.121, "c": 18.746}, "sites": [["Ag", "3a", 0, 0, 0], [{"In": 0.233, "Rh": 0.767}, "3b", 0, 0, 0.5], ["O", "6c", 0, 0, 0.1119]], "relaxed_in": "r²SCAN", "starting_structure": "one between the relaxed AgInO2 and AgRhO2, both begun in the structure of AgInO2, which is a measured one from the Crystallography Open Database"}, "values": {"band_gap_eV": 2.45, "band_gap_with_spin_orbit_eV": 2.44, "gap_type": "indirect", "valence_top_at": "near k = (0.27, 0.37, 1)", "conduction_bottom_at": "Γ", "least_direct_gap_eV": 2.88, "gaps_to_the_conduction_edge_at_other_points_eV": {"near k = (0, 0.31, 0.95)": 2.51}, "bowing_at_this_x_eV": 0.35, "end_members_gaps_in_this_structure_eV": {"AgInO2": 1.62, "AgRhO2": 2.11}, "mixing_energy_meV_per_atom": 4.6, "interaction_parameter_eV_per_shared_site": 0.104, "formation_energy_eV_per_atom": -0.836, "density_g_per_cm3": 7.74, "volume_Å3_per_atom": 13.18, "volume_above_vegards_law_percent": -0.2, "mean_nearest_neighbour_distances_Å": {"In–O": 2.16, "Rh–O": 2.05}}, "ground_state": {"method": "r²SCAN", "program": "dft", "energy_above_hull_meV_per_atom": 5}, "notes_on_the_results": {"notes": ["The bowing is of the gap from near k = (0.27, 0.37, 1) to Γ, which is 1.64 eV in AgInO2 and 2.78 in AgRhO2.", "The structure is the supercell's average, in AgInO2's symmetry, and the atoms lie up to 0.15 Å from its sites. A learned potential took the relaxation's first steps, and DFT finished it."]}, "run_times": {"this_property": ["r²SCAN single point, 12 runs: from 3 s (4 atoms, 196 k-points, spin-polarised) to 11 s (8 atoms, 100 k-points, spin-polarised, light settings) on 4 vCPUs (AMD EPYC), summing to 81 s.", "r²SCAN relaxation, 2 runs (4 atoms): 5 s (432 k-points, 5 steps) and 10 s (256 k-points, 4 steps) on 4 vCPUs (AMD EPYC).", "r²SCAN relaxation (120 atoms, 2×2×2 k-mesh, 4 steps): 2.0 min on 16 vCPUs (AMD EPYC).", "r²SCAN single point with band energies, 6 runs (4 atoms): from 5 s (400 k-points, bands at 33 k-points) to 11 s (400 k-points, bands at 269 k-points) on 4 vCPUs (AMD EPYC), summing to 43 s.", "r²SCAN single point with band energies (120 atoms, 1 k-point, bands at 19 k-points): 2.2 min on 16 vCPUs (AMD EPYC).", "The learned potential PET-MAD, first guess at the structure, which DFT may not use (4 atoms): 14 s on 4 vCPUs (AMD EPYC).", "The learned potential PET-MAD, relaxations of the shaken end members, with the choice of their supercell (120 atoms): 78 s on 4 vCPUs (AMD EPYC).", "HSE06 single point with band energies, 4 runs (4 atoms, bands at 6 k-points): from 11 s (30 k-points) to 20 s (432 k-points) on 16 vCPUs, summing to 61 s.", "icet and the learned potential PET-MAD, search for a special quasirandom structure, and its relaxation to start DFT from (120 atoms): 66 s on 4 vCPUs (AMD EPYC).", "r²SCAN+SOC single point with band energies, 2 runs (4 atoms, 30 k-points, bands at 6 k-points): 7 s each on 4 vCPUs (AMD EPYC).", "HSE06 single point with unfolded bands (120 atoms, 1 k-point, bands at 5 k-points): 39 min on 32 vCPUs (AMD EPYC).", "Together these used 22 vCPU-hours.", "Its runs, timed or not, include those on its pure end members."]}}